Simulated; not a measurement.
{"formula": "Ge2ON2", "space_group": "Cmc2_1", "property": "surface energy and band edges", "of": {"face": "(1 1 0)", "termination": "GeN, with O at 0.46 Å beneath it as cut"}, "method": {"name": "r²SCAN on a slab, with HSE06 for the band edges that are marked so", "program": "our DFT code", "known_error": "In our tests on ten faces, ionisation energies were on average 0.4 eV off in HSE06 and 0.8 in r²SCAN, and up to 1.1 and 1.7 too low (MgO), and seven faces' affinities 0.3 and 0.4 eV off on average, and up to 0.9 and 1.2; the surface energy is untested."}, "notes": ["The band edges are the crystal's own, and leave out the face's states in the gap.", "The cut breaks 7.1 Ge–N (1.83 Å) bonds per nm², for the two new faces together.", "The slab is bare and stoichiometric. A learned potential (PET-OMat) chose its cut and starting positions, from which r²SCAN relaxed it, with its middle held. A reconstruction may have been missed.", "The remaining notes are on the crystal's structure and ground state.", "The gap in r²SCAN is typically 20 to 30% too narrow, by our tests."], "caution": "The crystal's structure or ground state is in some doubt; see the notes after the results.", "values": {"surface_energy_J_per_m2": 1.5, "ionisation_energy_eV": 7.28, "electron_affinity_eV": 3.89, "ionisation_energy_hse06_eV": 7.91, "electron_affinity_hse06_eV": 3.47, "gap_at_face_eV": 2.71, "filled_surface_states_above_valence_top_eV": 0.48, "empty_surface_states_below_conduction_bottom_eV": 0.2, "tensile_surface_stress_averaged_over_directions_N_per_m": -1.0, "outer_atoms_move_out_from_slab_middle_A": {"Ge": -0.41, "N": -0.01}}, "structure": {"cell": {"a": 9.33, "b": 5.775, "c": 5.124}, "sites": [["Ge", "8b", 0.1751, 0.1542, 0], ["O", "4a", 0, 0.2404, 0.0817], ["N", "8b", 0.2083, 0.1283, 0.6508]], "relaxed_in": "r²SCAN", "starting_structure": "a measured one from the Crystallography Open Database", "slab": {"atoms": 50, "thickness_A": 24.6, "surface_cell": {"a": 5.12, "b": 5.49, "gamma": 90.0}}}, "ground_state": {"method": "r²SCAN", "program": "our DFT code", "energy_above_hull_meV_per_atom": 4, "magnetic_order": "none"}, "notes_on_the_results": {"notes": ["The remaining notes are on the crystal's structure and ground state.", "Only estimates put some other structures of this formula higher, so one may still be lower. They rest partly on a stored DFT result in VASP's r²SCAN, shifted by a fit to the scale of our DFT code's r²SCAN, and partly on structures that a learned potential relaxed, and DFT didn't."]}, "run_times": {"this_property": ["The learned potential PET-OMat, first guess at the structure, which DFT may not use (10 atoms): 13 s on 4 vCPUs (AMD EPYC).", "The learned potential PET-OMat, screening and relaxations of candidate slabs, 4 runs (at most 128 atoms): from 99 s (1 face) to 11 min (12 faces) on 16 vCPUs, summing to 18 min.", "Our DFT code, r²SCAN relaxation in a fixed cell, 4 runs (12 k-points, cell with vacuum): from 17 s (30 atoms, 5 steps) to 52 s (50 atoms, 6 steps) on 16 vCPUs (AMD EPYC), summing to 1.9 min.", "Our DFT code, r²SCAN single point, 9 runs: from 10 s (10 atoms, 80 k-points) to 48 s (30 atoms, 16 k-points, cell with vacuum) on 4 vCPUs (AMD EPYC), summing to 3.6 min.", "Our DFT code, r²SCAN single point, 11 runs: from 23 s (50 atoms, 16 k-points, cell with vacuum) to 7.3 min (100 atoms, 40 k-points, cell with vacuum) on 16 vCPUs (AMD EPYC), summing to 22 min.", "Our DFT code, r²SCAN single point with band energies, 2 runs (50 atoms, 16 k-points, bands at 28 k-points, cell with vacuum): 57 to 85 s each on 16 vCPUs (AMD EPYC).", "Our DFT code, r²SCAN single point with band energies, 2 runs (10 atoms, bands at 1 k-point): 8 s (48 k-points) and 8 s (60 k-points) on 4 vCPUs (AMD EPYC).", "Our DFT code, HSE06 single point with band energies (10 atoms, 48 k-points, bands at 2 k-points): 13 s on 16 vCPUs (AMD EPYC).", "Our DFT code, HSE06 single point, 2 runs (30 atoms, 9 k-points, cell with vacuum): 3.1 to 6.1 min each on 16 vCPUs (AMD EPYC).", "Together these used 15 vCPU-hours.", "These runs were for 5 cuts of its faces together."]}}